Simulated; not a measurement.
{"formula": "GeNbS2", "space_group": "P6_3/mmc", "property": "Bader charges", "method": {"name": "r²SCAN, with Bader's analysis of the density", "program": "our DFT code", "known_error": "In our tests on over 100 crystals, our DFT code's and VASP's mean charges of an element differed by 0.01 e in the median, and by about 0.3 e at most, in perchlorates, where our DFT code's match a calculation with all the electrons."}, "notes": ["A Bader charge is not an oxidation state: in a salt it's usually smaller, and in an alloy it also counts how the atoms share the space.", "Our own script averages the atoms' charges, and gives any maximum of the density on a bond between two like atoms of a non-metal or metalloid to those atoms.", "Electrons between the atoms, as in an electride, count as an atom's unless the density has a maximum there."], "structure": {"cell": {"a": 3.284, "c": 16.769}, "sites": [["Ge", "2a", 0, 0, 0], ["Nb", "2c", "1/3", "2/3", 0.25], ["S", "4e", 0, 0, 0.1562]], "relaxed_in": "r²SCAN", "starting_structure": "a calculated one from the Alexandria database"}, "values": {"mean_charges_e": {"Ge": 0.36, "Nb": 1.55, "S": -0.96}, "mean_basin_volumes_Å3": {"Ge": 23.7, "Nb": 12.8, "S": 20.9}}, "ground_state": {"method": "r²SCAN", "program": "our DFT code", "energy_above_hull_meV_per_atom": 134, "magnetic_order": "none"}, "run_times": {"this_property": ["Our DFT code, r²SCAN single point with Bader charges (8 atoms, 675 k-points): 23 s on 4 vCPUs (Intel Xeon)."]}}